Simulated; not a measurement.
{"series": "on α-cristobalite SiO₂(101) with 4.9 single silanols per nm²: first NiL₂ binds at O–H and loses L as HL; and in this step H₂ replaces the grafted group's L with H, releasing HL", "what_changes": "the ligand L", "about": "These values are gathered from the members' own records, and the series may have further members that aren't given here. A pair of members is compared in the methods that have both. The methods disagree on it if two put it in opposite orders, each by more than any stated margin, and it's otherwise too close to tell if one is within that margin. Signs are counted likewise. A percentage is null where the mean size is within the margin. Agreement between methods doesn't show that they're right.", "quantities": [{"quantity": "the barrier from the lowest earlier minimum on the surface to the saddle, in eV", "methods_and_checks": ["Plane-wave PAW DFT on slabs in the DFT code, with no zero-point terms. A learned potential proposed the structures, r²SCAN+rVV10 converged them, and any other method is a single point on those. This sort of step missed our check against measurements. Against 4 measured apparent activation energies, of silanes with silica's OH and of water with Al–CH₃, with zero-point terms added, r²SCAN+rVV10 was off by 0.27 eV on average (31% of their mean size), and too low in 2. On the same structures the error was 0.26 eV (30%) in HSE06-D3(BJ), 0.28 eV (33%) in rev-vdW-DF2, 0.48 eV (56%) in RPBE. Of 5 differences over 0.3 eV between those cases, r²SCAN+rVV10 had the right sign in 3, and was off by 0.45 eV (55%) on average. One reference was measured in supercritical CO₂, and one is our slope through two measured rates. No barrier of a metal precursor, or on a nitride, was checked. As a rough test of energies, one molecule's ligand exchanges in r²SCAN+rVV10 released this share of a whole cycle's measured heat, which includes the film's condensation: 72% for Al₂O₃. RPBE has no dispersion term, so can put a state that dispersion binds, as it does a large adsorbed molecule, far too high. The methods' agreement is therefore also counted without it."], "members": [{"member": "Cp", "note": "Its own record lists a doubt.", "r²SCAN+rVV10": 0.76, "HSE06-D3(BJ)": 1.35, "rev-vdW-DF2": 0.55, "RPBE": 0.92, "ωB97M-V": 1.34}, {"member": "acac", "note": "Its own record lists a doubt.", "r²SCAN+rVV10": 1.42, "HSE06-D3(BJ)": 1.44, "rev-vdW-DF2": 1.32, "RPBE": 1.36, "ωB97M-V": 1.56}, {"member": "iPr-amd", "note": "Its own record lists a doubt. Its saddle is very loose, or another motion's.", "HSE06-D3(BJ)": 1.02, "rev-vdW-DF2": 0.37, "RPBE": 0.62, "ωB97M-V": 1.05}]}, {"quantity": "the largest rise on the whole way from the reactants to the products, any desorption included, in eV", "methods_and_checks": ["Plane-wave PAW DFT on slabs in the DFT code, with no zero-point terms. A learned potential proposed the structures, r²SCAN+rVV10 converged them, and any other method is a single point on those. This sort of step missed our check against measurements. Against 4 measured apparent activation energies, of silanes with silica's OH and of water with Al–CH₃, with zero-point terms added, r²SCAN+rVV10 was off by 0.27 eV on average (31% of their mean size), and too low in 2. On the same structures the error was 0.26 eV (30%) in HSE06-D3(BJ), 0.28 eV (33%) in rev-vdW-DF2, 0.48 eV (56%) in RPBE. Of 5 differences over 0.3 eV between those cases, r²SCAN+rVV10 had the right sign in 3, and was off by 0.45 eV (55%) on average. One reference was measured in supercritical CO₂, and one is our slope through two measured rates. No barrier of a metal precursor, or on a nitride, was checked. As a rough test of energies, one molecule's ligand exchanges in r²SCAN+rVV10 released this share of a whole cycle's measured heat, which includes the film's condensation: 72% for Al₂O₃. RPBE has no dispersion term, so can put a state that dispersion binds, as it does a large adsorbed molecule, far too high. The methods' agreement is therefore also counted without it."], "members": [{"member": "Cp", "note": "Its own record lists a doubt.", "r²SCAN+rVV10": 1.72, "HSE06-D3(BJ)": 1.54, "rev-vdW-DF2": 2.28, "RPBE": 1.54, "ωB97M-V": 1.47}, {"member": "acac", "note": "Its own record lists a doubt.", "r²SCAN+rVV10": 2.23, "HSE06-D3(BJ)": 2.06, "rev-vdW-DF2": 1.91, "RPBE": 1.47, "ωB97M-V": 2.15}, {"member": "iPr-amd", "note": "Its own record lists a doubt. ", "r²SCAN+rVV10": 1.94, "HSE06-D3(BJ)": 1.6, "rev-vdW-DF2": 2.35, "RPBE": 1.02, "ωB97M-V": 1.65}], "agreement": {"margin": 0.03, "all methods but RPBE": {"on_each_member's_sign": {"agree": 3, "disagree": 0}, "on_each_pair's_order": {"agree": 1, "disagree": 2}}, "all methods": {"on_each_member's_sign": {"agree": 3, "disagree": 0}, "on_each_pair's_order": {"agree": 0, "disagree": 3}}, "HSE06-D3(BJ) against r²SCAN+rVV10": {"on_each_member's_sign": {"agree": 3, "disagree": 0}, "on_each_pair's_order": {"agree": 3, "disagree": 0}, "mean_difference": -0.23, "mean_absolute_difference_as_percent_of_the_mean_size": 11.7, "mean_absolute_difference_in_changes_between_members_as_percent_of_their_mean_size": 33.3}, "rev-vdW-DF2 against r²SCAN+rVV10": {"on_each_member's_sign": {"agree": 3, "disagree": 0}, "on_each_pair's_order": {"agree": 1, "disagree": 2}, "mean_difference": 0.217, "mean_absolute_difference_as_percent_of_the_mean_size": 21.9, "mean_absolute_difference_in_changes_between_members_as_percent_of_their_mean_size": 172.5}, "ωB97M-V against r²SCAN+rVV10": {"on_each_member's_sign": {"agree": 3, "disagree": 0}, "on_each_pair's_order": {"agree": 3, "disagree": 0}, "mean_difference": -0.207, "mean_absolute_difference_as_percent_of_the_mean_size": 10.5, "mean_absolute_difference_in_changes_between_members_as_percent_of_their_mean_size": 41.2}, "RPBE against r²SCAN+rVV10": {"on_each_member's_sign": {"agree": 3, "disagree": 0}, "on_each_pair's_order": {"agree": 1, "disagree": 2}, "mean_difference": -0.62, "mean_absolute_difference_as_percent_of_the_mean_size": 31.6, "mean_absolute_difference_in_changes_between_members_as_percent_of_their_mean_size": 145.1}}}, {"quantity": "the saddle's energy from the gas, in eV", "methods_and_checks": ["Plane-wave PAW DFT on slabs in the DFT code, with no zero-point terms. A learned potential proposed the structures, r²SCAN+rVV10 converged them, and any other method is a single point on those. This sort of step missed our check against measurements. Against 4 measured apparent activation energies, of silanes with silica's OH and of water with Al–CH₃, with zero-point terms added, r²SCAN+rVV10 was off by 0.27 eV on average (31% of their mean size), and too low in 2. On the same structures the error was 0.26 eV (30%) in HSE06-D3(BJ), 0.28 eV (33%) in rev-vdW-DF2, 0.48 eV (56%) in RPBE. Of 5 differences over 0.3 eV between those cases, r²SCAN+rVV10 had the right sign in 3, and was off by 0.45 eV (55%) on average. One reference was measured in supercritical CO₂, and one is our slope through two measured rates. No barrier of a metal precursor, or on a nitride, was checked. As a rough test of energies, one molecule's ligand exchanges in r²SCAN+rVV10 released this share of a whole cycle's measured heat, which includes the film's condensation: 72% for Al₂O₃. RPBE has no dispersion term, so can put a state that dispersion binds, as it does a large adsorbed molecule, far too high. The methods' agreement is therefore also counted without it."], "members": [{"member": "Cp", "note": "Its own record lists a doubt.", "r²SCAN+rVV10": 0.68, "HSE06-D3(BJ)": 1.26, "rev-vdW-DF2": 0.47, "RPBE": 0.97, "ωB97M-V": 1.24}, {"member": "acac", "note": "Its own record lists a doubt.", "r²SCAN+rVV10": 1.33, "HSE06-D3(BJ)": 1.36, "rev-vdW-DF2": 1.28, "RPBE": 1.47, "ωB97M-V": 1.46}, {"member": "iPr-amd", "note": "Its own record lists a doubt. Its saddle is very loose, or another motion's.", "HSE06-D3(BJ)": 0.95, "rev-vdW-DF2": 0.31, "RPBE": 0.7, "ωB97M-V": 0.97}]}, {"quantity": "the adsorption energy, in eV", "methods_and_checks": ["Plane-wave PAW DFT on slabs in the DFT code, with no zero-point terms. A learned potential proposed the structures, r²SCAN+rVV10 converged them, and any other method is a single point on those. This sort of step missed our check against measurements. Against 4 measured apparent activation energies, of silanes with silica's OH and of water with Al–CH₃, with zero-point terms added, r²SCAN+rVV10 was off by 0.27 eV on average (31% of their mean size), and too low in 2. On the same structures the error was 0.26 eV (30%) in HSE06-D3(BJ), 0.28 eV (33%) in rev-vdW-DF2, 0.48 eV (56%) in RPBE. Of 5 differences over 0.3 eV between those cases, r²SCAN+rVV10 had the right sign in 3, and was off by 0.45 eV (55%) on average. One reference was measured in supercritical CO₂, and one is our slope through two measured rates. No barrier of a metal precursor, or on a nitride, was checked. As a rough test of energies, one molecule's ligand exchanges in r²SCAN+rVV10 released this share of a whole cycle's measured heat, which includes the film's condensation: 72% for Al₂O₃. RPBE has no dispersion term, so can put a state that dispersion binds, as it does a large adsorbed molecule, far too high. The methods' agreement is therefore also counted without it."], "members": [{"member": "Cp", "note": "Its own record lists a doubt.", "r²SCAN+rVV10": -0.08, "HSE06-D3(BJ)": -0.1, "rev-vdW-DF2": -0.08, "RPBE": 0.05, "ωB97M-V": -0.09}, {"member": "acac", "note": "Its own record lists a doubt.", "r²SCAN+rVV10": -0.09, "HSE06-D3(BJ)": -0.09, "rev-vdW-DF2": -0.04, "RPBE": 0.12, "ωB97M-V": -0.1}, {"member": "iPr-amd", "note": "Its own record lists a doubt. ", "r²SCAN+rVV10": -0.07, "HSE06-D3(BJ)": -0.07, "rev-vdW-DF2": -0.06, "RPBE": 0.08, "ωB97M-V": -0.09}], "agreement": {"margin": 0.03, "all methods but RPBE": {"on_each_member's_sign": {"agree": 3, "disagree": 0}, "on_each_pair's_order": {"agree": 0, "disagree": 0, "too_close_to_tell": 3}}, "all methods": {"on_each_member's_sign": {"agree": 0, "disagree": 3}, "on_each_pair's_order": {"agree": 0, "disagree": 0, "too_close_to_tell": 3}}, "HSE06-D3(BJ) against r²SCAN+rVV10": {"on_each_member's_sign": {"agree": 3, "disagree": 0}, "on_each_pair's_order": {"agree": 0, "disagree": 0, "too_close_to_tell": 3}, "mean_difference": -0.00667, "mean_absolute_difference_as_percent_of_the_mean_size": 8.3, "mean_absolute_difference_in_changes_between_members_as_percent_of_their_mean_size": null}, "rev-vdW-DF2 against r²SCAN+rVV10": {"on_each_member's_sign": {"agree": 3, "disagree": 0}, "on_each_pair's_order": {"agree": 0, "disagree": 0, "too_close_to_tell": 3}, "mean_difference": 0.02, "mean_absolute_difference_as_percent_of_the_mean_size": 25.0, "mean_absolute_difference_in_changes_between_members_as_percent_of_their_mean_size": null}, "ωB97M-V against r²SCAN+rVV10": {"on_each_member's_sign": {"agree": 3, "disagree": 0}, "on_each_pair's_order": {"agree": 0, "disagree": 0, "too_close_to_tell": 3}, "mean_difference": -0.0133, "mean_absolute_difference_as_percent_of_the_mean_size": 16.7, "mean_absolute_difference_in_changes_between_members_as_percent_of_their_mean_size": null}, "RPBE against r²SCAN+rVV10": {"on_each_member's_sign": {"agree": 0, "disagree": 3}, "on_each_pair's_order": {"agree": 0, "disagree": 0, "too_close_to_tell": 3}, "mean_difference": 0.163, "mean_absolute_difference_as_percent_of_the_mean_size": 204.2, "mean_absolute_difference_in_changes_between_members_as_percent_of_their_mean_size": null}}}, {"quantity": "the reaction energy, in eV", "methods_and_checks": ["Plane-wave PAW DFT on slabs in the DFT code, with no zero-point terms. A learned potential proposed the structures, r²SCAN+rVV10 converged them, and any other method is a single point on those. This sort of step missed our check against measurements. Against 4 measured apparent activation energies, of silanes with silica's OH and of water with Al–CH₃, with zero-point terms added, r²SCAN+rVV10 was off by 0.27 eV on average (31% of their mean size), and too low in 2. On the same structures the error was 0.26 eV (30%) in HSE06-D3(BJ), 0.28 eV (33%) in rev-vdW-DF2, 0.48 eV (56%) in RPBE. Of 5 differences over 0.3 eV between those cases, r²SCAN+rVV10 had the right sign in 3, and was off by 0.45 eV (55%) on average. One reference was measured in supercritical CO₂, and one is our slope through two measured rates. No barrier of a metal precursor, or on a nitride, was checked. As a rough test of energies, one molecule's ligand exchanges in r²SCAN+rVV10 released this share of a whole cycle's measured heat, which includes the film's condensation: 72% for Al₂O₃. RPBE has no dispersion term, so can put a state that dispersion binds, as it does a large adsorbed molecule, far too high. The methods' agreement is therefore also counted without it."], "members": [{"member": "Cp", "note": "Its own record lists a doubt.", "r²SCAN+rVV10": 1.53, "HSE06-D3(BJ)": 1.35, "rev-vdW-DF2": 1.92, "RPBE": 1.55, "ωB97M-V": 1.31}, {"member": "acac", "note": "Its own record lists a doubt.", "r²SCAN+rVV10": 1.98, "HSE06-D3(BJ)": 1.85, "rev-vdW-DF2": 1.65, "RPBE": 1.1, "ωB97M-V": 1.94}, {"member": "iPr-amd", "note": "Its own record lists a doubt. ", "r²SCAN+rVV10": 1.55, "HSE06-D3(BJ)": 1.46, "rev-vdW-DF2": 1.32, "RPBE": 0.35, "ωB97M-V": 1.48}], "agreement": {"margin": 0.03, "all methods but RPBE": {"on_each_member's_sign": {"agree": 3, "disagree": 0}, "on_each_pair's_order": {"agree": 1, "disagree": 2}}, "all methods": {"on_each_member's_sign": {"agree": 3, "disagree": 0}, "on_each_pair's_order": {"agree": 1, "disagree": 2}}, "HSE06-D3(BJ) against r²SCAN+rVV10": {"on_each_member's_sign": {"agree": 3, "disagree": 0}, "on_each_pair's_order": {"agree": 2, "disagree": 0, "too_close_to_tell": 1}, "mean_difference": -0.133, "mean_absolute_difference_as_percent_of_the_mean_size": 7.9, "mean_absolute_difference_in_changes_between_members_as_percent_of_their_mean_size": 20.0}, "rev-vdW-DF2 against r²SCAN+rVV10": {"on_each_member's_sign": {"agree": 3, "disagree": 0}, "on_each_pair's_order": {"agree": 1, "disagree": 1, "too_close_to_tell": 1}, "mean_difference": -0.0567, "mean_absolute_difference_as_percent_of_the_mean_size": 18.8, "mean_absolute_difference_in_changes_between_members_as_percent_of_their_mean_size": 160.0}, "ωB97M-V against r²SCAN+rVV10": {"on_each_member's_sign": {"agree": 3, "disagree": 0}, "on_each_pair's_order": {"agree": 2, "disagree": 0, "too_close_to_tell": 1}, "mean_difference": -0.11, "mean_absolute_difference_as_percent_of_the_mean_size": 6.5, "mean_absolute_difference_in_changes_between_members_as_percent_of_their_mean_size": 40.0}, "RPBE against r²SCAN+rVV10": {"on_each_member's_sign": {"agree": 3, "disagree": 0}, "on_each_pair's_order": {"agree": 1, "disagree": 1, "too_close_to_tell": 1}, "mean_difference": -0.687, "mean_absolute_difference_as_percent_of_the_mean_size": 41.5, "mean_absolute_difference_in_changes_between_members_as_percent_of_their_mean_size": 271.1}}}]}